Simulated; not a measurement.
{"formula": "Sr2Pd3PtBi4", "space_group": "P-4m2", "property": "optical response and colour of a metal", "method": {"name": "r²SCAN+rVV10", "program": "dft", "known_error": "In our tests on 21 metals, its reflectance near 633 nm missed the measured one by 4 percentage points in the median, but by 19 to 28 in copper, TiN and AuAl₂, and in an earlier test by 38 in VN."}, "notes": ["The spectrum is that of independent particles, without local fields or spin–orbit coupling. The free electrons' damping isn't calculated, but taken as 0.1 eV. The transitions between bands are smeared by 0.1 eV, and their lifetimes, which would smooth peaks and dips, are left out.", "A reflectance is a flat surface's at normal incidence, and the colour is that of its mirror reflection in daylight. They and ε are means over polarisations. The film is free-standing and has that mean ε, and the sunlight is AM1.5G. The sphere is far smaller than the wavelength, and a value for a range is a mean over photon energy.", "The lowest plasmon is taken as the first energy at which ε₁ rises through zero with an ε₂ under 2, or under 5 if that zero is sharp. The strongest peak of energy loss can lie far higher. Over 8 eV ε₁ often grazes zero, so the plasmon can be many eV wide, and another zero could have counted. Its energy hasn't been tested against measurement."], "structure": {"cell": {"a": 4.84, "c": 10.754}, "sites": [["Sr", "2g", 0, 0.5, 0.2355], ["Pd", "1a", 0, 0, 0], ["Pd", "2g", 0, 0.5, 0.6277], ["Pt", "1b", 0.5, 0.5, 0], ["Bi", "1c", 0.5, 0.5, 0.5], ["Bi", "1d", 0, 0, 0.5], ["Bi", "2g", 0, 0.5, 0.8766]], "relaxed_in": "r²SCAN+rVV10", "starting_structure": "a calculated one from the Alexandria database"}, "values": {"unscreened_plasma_energy_of_free_electrons_eV": 3.94, "least_unscreened_plasma_energy_over_polarisations_eV": 1.85, "polarisation_of_plasmon_and_onset": "across c", "lowest_plasmon_eV": 10.93, "interband_onset_eV": null, "reflectance_percent": {"450 nm": 38, "550 nm": 44, "633 nm": 54, "650 nm": 57}, "permittivity_at_633_nm": {"ε1": -4.7, "ε2": 9.1}, "interband_ε2": {"0.5 eV": 83, "0.75 eV": 46, "1 eV": 29, "1.25 eV": 21, "1.5 eV": 16, "2 eV": 8.7, "3 eV": 8.4, "5 eV": 7.6}, "plasmonic_quality_−ε1/ε2_at_633_nm": 0.52, "colour_CIELAB": {"L*": 73, "a*": 5, "b*": 9, "C*": 10}, "sunlight_absorbed_by_an_opaque_piece_percent": 41, "daylight_through_a_10_nm_film_percent": 45, "width_of_hyperbolic_range_eV": 0.0, "absorption_of_a_small_sphere_in_water_um2_per_um3": {"400 to 700 nm": 26, "700 to 1350 nm": 6.4}, "mean_interband_ε2_from_800_to_2500_nm": 35}, "ground_state": {"method": "r²SCAN+rVV10", "program": "dft", "energy_above_hull_meV_per_atom": 22, "magnetic_order": "none"}, "notes_on_the_results": {"notes": ["The free electrons' plasma energy is 3.94 eV (4.6 across c and 1.8 along c). The plasmon is given for light polarised across c, where the crystal conducts best. That polarisation's ε₁ first rises through zero at 2.22 eV, but with an ε₂ of 9.2 that is too damped to count as a plasmon. The lowest zero that is sharp, or has little loss, is the plasmon at 10.93 eV.", "Up to 8 eV, the mean ε₂ of the transitions between bands has a local peak of 9.1 at 4.0 eV. For light polarised across c, the ε₂ of the transitions between bands is already over 1 at 0.3 eV, the lowest energy that is looked at, so no onset is given. A clear window, in which it stays under 1 just above the plasmon, is looked for only where the plasmon lies under 5 eV.", "At 633 nm, depending on the polarisation, it reflects 52% across c and 58% along c, a contrast of 6 points.", "The absorption of a small sphere of it in water has no strong, clear peak between 0.5 and 5 eV, but rises to 61 μm² per μm³ by 5 eV. The sphere's plasmon needs ε₁ near −3.5 and a small ε₂.", "From 4.12 eV to 5.08 eV, ε₁ is negative for one polarisation and positive for another, and that is the widest of several such stretches. But to count as hyperbolic it has to be larger in size than ε₂ in both, and no such range is 0.05 eV wide. Within that stretch it comes nearest at 4.95 eV, where ε is −0.97 + 7.3i across c and 1.2 + 8.7i along c."]}, "run_times": {"this_property": ["r²SCAN+rVV10 single point with independent-particle optics (10 atoms, 256 k-points, 128-point k-mesh for the optics, 178 bands, k·p interpolation between the k-points): 2.5 min on 4 vCPUs (AMD EPYC)."]}}